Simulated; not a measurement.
{"formula": "C10H11Br3N4NiO", "space_group": "P-1", "property": "effective masses", "method": {"name": "r²SCAN+rVV10 without spin–orbit coupling or phonons, as the bare bands' conductivity masses, averaged over each edge's carriers at 300 K", "program": "The DFT code and BoltzTraP2 26.3.1"}, "notes": ["A carrier's mass is the harmonic mean over directions.", "The distance to the next band is the least at one k-point, among the states within 0.1 eV of the edge.", "A density-of-states mass is that of one band with both spins which would hold as many carriers.", "The moments are held in their order, which a real crystal may have lost at 300 K. Another order, even of nearly the same energy, can halve or double a heavy mass.", "Values are capped at 50 mₑ. A heavier mass is only rough, and the interpolation's noise can make it far too light.", "Coordinates of k are in the reciprocal axes of the conventional cell.", "The remaining notes are on the crystal's structure and ground state.", "Without a U, the gap in r²SCAN+rVV10 of a compound with moments on an open d shell can be several times too narrow.", "r²SCAN+rVV10 can choose the wrong magnetic order, or give one to a crystal that really has none."], "caution": "Some of these results are doubtful; see the notes after them.", "structure": {"cell": {"a": 8.117, "b": 9.351, "c": 10.509, "alpha": 90.38, "beta": 102.92, "gamma": 112.29}, "sites": [["Ni", "2i", 0.086, 0.1085, 0.1632], ["C", "2i", 0.0125, 0.387, 0.1834], ["C", "2i", 0.0795, 0.5134, 0.826], ["C", "2i", 0.2149, 0.4437, 0.248], ["C", "2i", 0.254, 0.818, 0.9222], ["C", "2i", 0.2653, 0.5702, 0.8865], ["C", "2i", 0.3547, 0.7258, 0.9363], ["C", "2i", 0.3706, 0.9364, 0.2464], ["C", "2i", 0.408, 0.866, 0.6265], ["C", "2i", 0.4232, 0.3188, 0.3225], ["C", "2i", 0.4501, 0.1765, 0.3155], ["O", "2i", 0.0059, 0.0545, 0.3373], ["N", "2i", 0.0745, 0.7632, 0.8641], ["N", "2i", 0.2708, 0.3146, 0.2512], ["N", "2i", 0.3124, 0.05, 0.2359], ["N", "2i", 0.4597, 0.0175, 0.6714], ["H", "2i", 0.0074, 0.3925, 0.7865], ["H", "2i", 0.0541, 0.0546, 0.6488], ["H", "2i", 0.0931, 0.1103, 0.4195], ["H", "2i", 0.2434, 0.4997, 0.3471], ["H", "2i", 0.2926, 0.5327, 0.1923], ["H", "2i", 0.2962, 0.8202, 0.1979], ["H", "2i", 0.3153, 0.9405, 0.9579], ["H", "2i", 0.338, 0.4932, 0.8936], ["H", "2i", 0.3873, 0.0877, 0.6466], ["H", "2i", 0.5002, 0.7747, 0.9836], ["H", "2i", 0.4727, 0.5779, 0.6167], ["Br", "2i", 0.144, 0.1587, 0.9351], ["Br", "2i", 0.1823, 0.7523, 0.5132], ["Br", "2i", 0.2822, 0.2774, 0.6037]], "relaxed_in": "r²SCAN+rVV10", "starting_structure": "a measured one from the Crystallography Open Database"}, "values": {"electron_mass_mₑ": 5.1, "electron_masses_by_direction_mₑ": {"at 4° from a": 2.2, "at 10° from the normal to the ab plane": 9.2, "at 15° from the normal to the ac plane": 27}, "electron_density_of_states_mass_mₑ": 5.2, "effective_density_of_conduction_states_at_300_K_per_cm3": 3e+20, "conduction_bottom_at": "zone-boundary point k = (0, 0.5, 0)", "distance_to_the_next_conduction_band_of_its_spin_eV": 0.01, "distance_to_the_conduction_bottom_of_the_other_spin_eV": 0.01, "hole_mass_mₑ": 9.7, "hole_masses_by_direction_mₑ": {"at 13° from the normal to the ac plane": 5.8, "at 13° from a": 8.0, "at 2° from the normal to the ab plane": "over 50"}, "hole_density_of_states_mass_mₑ": 4.4, "effective_density_of_valence_states_at_300_K_per_cm3": 2.3e+20, "valence_top_at": "zone-boundary point k = (0, 0.5, 0)", "distance_to_the_next_valence_band_of_its_spin_eV": 0.0, "distance_to_the_valence_top_of_the_other_spin_eV": 0.4}, "ground_state": {"method": "r²SCAN+rVV10", "program": "dft", "energy_above_hull_meV_per_atom": 236, "magnetic_order": "ferromagnetic", "kind_of_order_is_decided_in_this_method": false}, "notes_on_the_results": {"notes": ["Holes, whose edge lies at the zone-boundary point k = (0, 0.5, 0): 5.84 mₑ at 13° from the normal to the ac plane, 7.98 at 13° from a and 78 at 2° from the normal to the ab plane, with a harmonic mean of 9.70. Their density-of-states mass, that of one band with both spins which would hold as many carriers as all their valleys do, is 4.40 mₑ. At the edge's own wavevector, the next band of its spin lies 0.16 eV lower. Among the states within 0.1 eV of the edge, that vertical distance falls to zero. The other spin's edge lies about 0.40 eV lower.", "The remaining notes are on the crystal's structure and ground state.", "Its volume ends 5% smaller than in the measured structure from which it began. The calculation leaves out thermal and zero-point expansion.", "The magnetic order is undecided, since the lowest states are too close to rank with confidence.", "The gap depends on the order: in r²SCAN+rVV10 and on the same k-points, another state, with opposed spins and no net moment, has a gap that is 0.05 eV wider."], "on_the_method": {"known_error": "We have no test on magnets or on crystals of molecules or on bands as narrow as its electrons' and holes', whose masses depend strongly on the functional, and whose real carriers often hop as small polarons."}}, "run_times": {"this_property": ["r²SCAN+rVV10 single point with band energies, 6 runs (60 atoms, 72 k-points, spin-polarised): from 68 s (bands at 1 k-point) to 6.2 min (bands at 292 k-points) on 16 vCPUs (Intel Xeon), summing to 20 min.", "BoltzTraP2, band interpolation and Boltzmann transport (60 atoms, 12 bands, 309 irreducible k-points): 11 s on 4 vCPUs (Intel Xeon).", "Together these used 5.4 vCPU-hours."]}}